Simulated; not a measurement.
{"step": "BH3* → BH2* + H*", "face": "Cu(111)", "about": "Part of a network of reactions for the thermal atomic layer deposition of Cu on itself. The slab was cut from the crystal at rev-vdW-DF2's lattice (a = 3.608 Å), and is 6.2 Å thick, with its lowest 50% of atoms held. In rev-vdW-DF2's tests of this slab with Cl, CO and an adatom, a finer k-mesh than the energies' moved an energy of adsorption by up to 0.02 eV (1.4%), a wider cell (where the site was the same) by 0.03 eV (2.2%), and more held layers by 0.04 eV (3.0%), where the percentages are of those energies' mean size.", "method": "Plane-wave PAW DFT in our DFT code. rev-vdW-DF2 made the structures and vibrations, from starts that learned potentials proposed, and r²SCAN+rVV10, optB88-vdW and RPBE are single points on those structures. optB88-vdW is close kin to rev-vdW-DF2, so their agreement shows little, and RPBE has no dispersion, so it binds large fragments too weakly. A star marks what is adsorbed. Each fragment is alone in its cell on a clean face, where a film that grows is crowded and rough. Energies are electronic, with no zero-point energy unless they say so. The slab is Cu64, with its lowest 32 atoms held, in a cell of 0.90 nm² by 22.5 Å, with a dipole correction. Its k-mesh is 2×2 shifted for structures and 4×4 shifted for energies, which are extrapolated from a Gaussian smearing of 0.2 eV. Each energy had a search for lower electronic states. rev-vdW-DF2's also tested for a magnet, and the other methods have spin only where it found one. Wavenumbers are with the slab held still, so by the reduced mass the stretch of a bond to one of its atoms is too low, by up to about half where that atom is much the lighter. Reactants and products are each at their lowest found, and apart, from runs that aren't among those timed here. Free molecules and solids were relaxed in rev-vdW-DF2 too, in cells and meshes of their own, and each method has one cutoff for them and the slab. Atoms count as bonded within 1.22 times the sum of their covalent radii plus 0.1 Å, and hollows of different stacking aren't told apart.", "search": "The learned potential PET-MAD began 18 scans and 40 guesses with the bonds half made, and refined the lowest, which it also tried at 24 other places. Another learned potential climbed from 32 copies of the lowest tops. DFT tried 2 of the lowest paths, and a lower one may exist. Moves between sites and conformers are taken to be faster than the step. One calculator jumped between all these structures, which is the likely cause of any warning on its trajectory's energy.", "known_errors": ["Against 15 barriers of small molecules on Ru, Rh, Ir and NiAl, derived from measurements (three are those of functionals that match molecular beams, one of them RPBE), the mean absolute error was 0.41 eV (46% of the mean size) in rev-vdW-DF2, 0.50 (55%) in r²SCAN+rVV10, 0.35 (39%) in optB88-vdW and 0.16 (18%) in RPBE. On average rev-vdW-DF2 put the 7 from the gas 0.56 eV (77%) too low, the 5 splittings on the surface 0.29 eV (31%) too low and the 3 recombinations 0.28 eV (22%) too high. In rev-vdW-DF2, 29 differences between them of over 0.2 eV (0.87 on average) were 58% off, and 86% had the right sign. So rev-vdW-DF2 missed our pass mark (0.2 eV and 25%, with differences under 50% off and 85% right in sign). RPBE met it. Trends between faces are barely tested. No measured case had a halogen, a precursor or a large ligand, or was on Mo or a silicide.", "A random 162 steps were searched again on PET-MAD alone, about three times as hard and from another seed. In rev-vdW-DF2 its top was over 0.1 eV lower (about 14% of a typical barrier) in 24, and that much higher in 11. Only 10 of the lower ones were converged saddles that lead to the products, and those were at most 0.5 eV lower.", "As a test of the program alone, VASP made r²SCAN+rVV10 single points on the same structures for 1099 steps of smaller fragments without spin. Its barriers differed from our DFT code's by a mean 0.004 eV (0.6% of their mean size), and by at most 0.03."], "outcome": "The top is a saddle that was converged on DFT's forces, with a negative curvature along its mode. DFT relaxations from its two sides gave the structures before and after it. Those could stop at 0.05 eV/Å, so either may be a shelf and no true minimum.", "top_above_the_reactants_eV": {"rev-vdW-DF2": 0.64, "r²SCAN+rVV10": 0.66, "optB88-vdW": 0.67, "RPBE": 0.6, "range": "0.07 eV, 11% of their mean size (0.03 eV without RPBE)"}, "top_above_the_free_molecule_eV": {"rev-vdW-DF2": -0.79, "r²SCAN+rVV10": -1.12, "optB88-vdW": -0.62, "RPBE": -0.26, "range": "0.86 eV, 123% of their mean size (0.50 eV without RPBE)", "signs": "agree"}, "reaction_energy_eV": {"rev-vdW-DF2": 0.46, "r²SCAN+rVV10": 0.44, "optB88-vdW": 0.48, "RPBE": 0.41, "range": "0.07 eV, 16% of their mean size (0.04 eV without RPBE)", "signs": "agree"}, "rates": {"about": "By transition-state theory, at kT/h over the highest in free energy of the top and the two sides, with no tunnelling, diffusion or count of equivalent paths. Where two fragments meet, a constant is per site, and is to be multiplied by both coverages. The adsorbate's atoms vibrate harmonically on a rigid slab, with imaginary modes and those under 50 cm⁻¹ raised to that, which understates the entropy of what is loosely bound.", "°C": [200, 300, 400], "forward": {"rev-vdW-DF2_zero_point_change_to_the_top_eV": -0.09, "rev-vdW-DF2_prefactor_over_the_top_at_300_°C_per_s": "1.1e+13", "log10_rate_constant_per_s": {"rev-vdW-DF2": [7.1, 8.2, 9.0], "r²SCAN+rVV10": [6.9, 8.0, 8.8], "optB88-vdW": [6.9, 8.0, 8.8], "RPBE": [7.6, 8.6, 9.3], "range": [0.7, 0.6, 0.5], "range_without_RPBE": [0.2, 0.2, 0.2]}}, "backward": {"rev-vdW-DF2_zero_point_change_to_the_top_eV": -0.02, "rev-vdW-DF2_prefactor_over_the_top_at_300_°C_per_s": "7.5e+12", "log10_rate_constant_per_s": {"rev-vdW-DF2": [11.1, 11.5, 11.7], "r²SCAN+rVV10": [10.7, 11.1, 11.4], "optB88-vdW": [11.1, 11.4, 11.7], "RPBE": [11.1, 11.4, 11.7], "range": [0.4, 0.4, 0.3], "range_without_RPBE": [0.4, 0.4, 0.3]}}, "from_the_gas": {"about": "Of an ideal gas that is trapped at every collision, and then either leaves or takes this step, on 15 sites a nm².", "collisions_per_site_and_s_at_10_Pa": [22000.0, 20000.0, 18000.0], "log10_chance_per_collision": {"rev-vdW-DF2": [0.0, 0.0, 0.0], "r²SCAN+rVV10": [0.0, 0.0, 0.0], "optB88-vdW": [0.0, 0.0, 0.0], "RPBE": [-0.3, -0.6, -0.8], "range": [0.3, 0.6, 0.8], "range_without_RPBE": [0.0, 0.0, 0.0]}}}, "in_rev-vdW-DF2": {"apart": {"BH3*": "B to 3 Cu", "BH2*": "B to 3 Cu; H to 1 Cu", "H*": "H to 3 Cu"}, "along_the_path": {"before": {"eV_against_the_top_on_the_structures_mesh": -0.65, "parting_B1–H4_Å": 1.25, "bonded": "B to 3 Cu"}, "top": {"eV_against_the_top_on_the_structures_mesh": 0.0, "parting_B1–H4_Å": 2.0, "bonded": "B to 3 Cu; H to 1 Cu; H to 2 Cu"}, "after": {"eV_against_the_top_on_the_structures_mesh": -0.13, "parting_B1–H4_Å": 2.81, "bonded": "B to 3 Cu; H to 1 Cu; H to 3 Cu"}}, "at_the_top": {"bonds_to_the_slab_Å": {"B1–Cu(s)": [2.07, 2.07, 2.2], "H3–Cu(s)": [1.76], "H4–Cu(s)": [1.63, 1.82]}, "own_bonds_Å": {"B1–H2": 1.2, "B1–H3": 1.26}, "bader_charge_e": -0.36, "bader_charges_e": {"B1": 0.9, "H2": -0.54, "H3": -0.51, "H4": -0.21}, "work_function_eV": {"clean": 5.02, "with_it": 5.0}, "d_band_centre_of_the_bonded_atoms_when_clean_eV": -2.44, "largest_move_of_a_slab_atom_Å": 0.13, "wavenumbers_cm-1": "607i 195 300 411 450 529 673 743 1204 1300 2057 2544", "structure_Å": "B1 0.00 0.00 1.52; H2 0.52 -0.36 2.55; H3 -1.09 0.58 1.80; H4 1.01 1.68 1.14; Cu(s) 0.01 -1.64 0.07; Cu(s) -1.36 0.54 0.06; Cu(s) 1.32 0.53 0.02; Cu(s) 0.03 2.75 0.05"}}, "notes": ["No barrier was sought between the gas and its adsorbed state."], "run_times": ["a search for a fragment's poses with the learned potential PET-MAD (68 atoms): 150 s on 16 vCPUs (Intel Xeon).", "a search for a step's saddles with the learned potential PET-MAD (68 atoms): 595 s on 16 vCPUs (Intel Xeon).", "rev-vdW-DF2 search for a saddle and its ends in our DFT code, with the learned potential PET-MAD choosing the steps (68 atoms): 706 s on 16 vCPUs (AMD EPYC).", "rev-vdW-DF2 relaxation of a slab in our DFT code (64 atoms): 33 s on 16 vCPUs (AMD EPYC).", "rev-vdW-DF2 single point on a slab in our DFT code, with a search for lower electronic states, 3 runs (64 to 68 atoms): 61 to 364 s each on 16 vCPUs (AMD EPYC, Intel Xeon).", "r²SCAN+rVV10 single point on a slab in our DFT code, with a search for lower electronic states, 2 runs (64 to 68 atoms): 156 to 1,085 s each on 16 vCPUs (AMD EPYC, Intel Xeon).", "optB88-vdW single point on a slab in our DFT code, with a search for lower electronic states, 2 runs (64 to 68 atoms): 51 to 147 s each on 16 vCPUs (AMD EPYC).", "RPBE single point on a slab in our DFT code, with a search for lower electronic states, 2 runs (64 to 68 atoms): 42 to 107 s each on 16 vCPUs (AMD EPYC).", "searches for saddles and their ends with a learned potential, and not DFT (68 atoms): 20 s on one shared H100.", "rev-vdW-DF2 force constants of an adsorbate by finite differences in our DFT code (68 atoms): 531 s on 16 vCPUs (AMD EPYC)."]}